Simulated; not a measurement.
{"formula": "C3H8N2S2", "space_group": "P2_1/c", "property": "Bader charges", "method": {"name": "r²SCAN+rVV10, with Bader's analysis of the density", "program": "our DFT code", "known_error": "In our tests on over 100 crystals, our DFT code's and VASP's mean charges of an element differed by 0.01 e in the median, and by about 0.3 e at most, in perchlorates, where our DFT code's match a calculation with all the electrons."}, "notes": ["Sites are numbered by element in the order of the structure's list, and are given only where an element's atoms differ by 0.05 e or more.", "A Bader charge is not an oxidation state: in a salt it's usually smaller, and in an alloy it also counts how the atoms share the space.", "Our own script averages the atoms' charges, and gives any maximum of the density on a bond between two like atoms of a non-metal or metalloid to those atoms.", "The remaining notes are on the crystal's structure and ground state.", "In a crystal of molecules, the gap in r²SCAN+rVV10 was typically 35 to 45% narrower than by G₀W₀ in our tests."], "structure": {"cell": {"a": 6.983, "b": 10.121, "c": 8.439, "beta": 91.81}, "sites": [["C", "4e", 0.1187, 0.1198, 0.3676], ["C", "4e", 0.1531, 0.6341, 0.3314], ["C", "4e", 0.3259, 0.1057, 0.3228], ["H", "4e", 0.0113, 0.215, 0.7451], ["H", "4e", 0.0579, 0.0229, 0.391], ["H", "4e", 0.1134, 0.1786, 0.4761], ["H", "4e", 0.2742, 0.0218, 0.0949], ["H", "4e", 0.3067, 0.5887, 0.7445], ["H", "4e", 0.3854, 0.1974, 0.2776], ["H", "4e", 0.4119, 0.076, 0.427], ["H", "4e", 0.4931, 0.5077, 0.6734], ["N", "4e", 0, 0.6845, 0.2532], ["N", "4e", 0.3488, 0.0021, 0.2005], ["S", "4e", 0.1944, 0.0335, 0.8289], ["S", "4e", 0.3006, 0.7405, 0.4343]], "relaxed_in": "r²SCAN+rVV10", "starting_structure": "a measured one from the Crystallography Open Database"}, "values": {"mean_charges_e": {"C": 0.27, "H": 0.26, "N": -1.21, "S": -0.26}, "charges_of_unlike_sites_e": {"C1": 0.37, "C2": 0.15, "C3": 0.3, "H1": 0.45, "H2": 0.07, "H3": 0.06, "H4": 0.47, "H5": 0.47, "H6": 0.08, "H7": 0.05, "H8": 0.47, "N1": -1.28, "N2": -1.15, "S1": -0.3, "S2": -0.21}, "mean_basin_volumes_Å3": {"C": 8.2, "H": 4.6, "N": 12.7, "S": 31.1}}, "ground_state": {"method": "r²SCAN+rVV10", "program": "our DFT code", "energy_above_hull_meV_per_atom": 107, "magnetic_order": "none"}, "run_times": {"this_property": ["Our DFT code, r²SCAN+rVV10 single point with Bader charges (60 atoms, 72 k-points): 27 s on 16 vCPUs (AMD EPYC)."]}}